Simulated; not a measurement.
{"formula": "Be2Si2AsP3", "space_group": "C2", "property": "point defect", "of": {"defect": "Al on Si's site"}, "method": {"name": "r²SCAN supercell at one k-point, searched from several starting structures in PBEsol, corrected for its size, and set against HSE06's band edges", "program": "VASP 6.6.1, with our DFT code for the band edges and the permittivity, and pydefect 0.10.1 for the correction", "known_error": "Twenty-four acceptors' levels were 0.26 eV from measured ones on average, and mostly too deep; formation energies were 0.5 eV off for Schottky and Frenkel pairs, nearly all in halides, and a like calculation of neutral oxygen vacancies was 0.8 eV off."}, "notes": ["Charges from +1 to −1 were calculated, in a supercell of 48 atoms whose images lie 9.7 Å apart. There, at one mean-value k-point, away from Γ, VASP relaxed eight defect structures with PBEsol, and then, with r²SCAN, the best at each charge that the defect held. A relaxation stops, often at its first step in the second functional, once it is predicted to gain under 4 meV more in the first or 8 meV in the second, and that gain is counted. One that runs out of steps may have up to 50 meV left. The size correction (after Kumagai and Oba) uses a static permittivity of 9.9 to 10.3 by axis.", "Only the nearest neighbours are listed, so longer bonds may be left out.", "The remaining notes are on the crystal's structure and ground state.", "The gap in r²SCAN is typically 20 to 30% too narrow, by our tests."], "values": {"host_band_gap_eV": 1.68, "stable_charges": [0, -1], "transition_levels": [{"charges": "0/-1", "above_valence_band_eV": 0.06, "below_conduction_band_eV": 1.62, "kind": "shallow acceptor"}], "formation_energy_with_fermi_level_at_valence_band_top_eV": {"0": 1.18, "-1": 1.24}, "formation_energy_with_fermi_level_in_mid_gap_eV": 0.4, "growth_for_these_energies": {"favours_the_defect": "most", "chemical_potentials_from_elements_at_0_K_eV": {"Al": -0.97, "Si": -0.47}, "in_equilibrium_with": ["solid BeSiAs₂ from the Materials Project", "solid BeSiP₂ from the Materials Project", "solid AlAs from the Materials Project", "solid BeAs₂ (structure by analogy)", "solid Be₃P₂ (structure by analogy)"]}}, "structure": {"cell": {"a": 11.519, "b": 5.168, "c": 5.174, "beta": 116.53}, "sites": [["Be", "4c", 0.128, 0, 0.8702], ["Si", "4c", 0.1268, 0.4867, 0.3824], ["As", "2a", 0, 0.761, 0], ["P", "2b", 0, 0.2283, 0.5], ["P", "4c", 0.25, 0.2424, 0.2379]], "relaxed_in": "r²SCAN", "starting_structure": "a calculated one from the Open Quantum Materials Database"}, "ground_state": {"method": "r²SCAN", "program": "our DFT code", "energy_above_hull_meV_per_atom": 4, "magnetic_order": "none"}, "notes_on_the_results": {"notes": ["Aligned by the mean electrostatic potential, HSE06's valence-band top lies 0.31 eV below r²SCAN's, and its conduction-band bottom 0.08 eV above r²SCAN's, whose gap is 1.29 eV with the supercell's settings. Unless it is said below, a deep level stays put while those edges move, so its depth changes by that edge's shift.", "The level (0/−1) is shallow: no deeper state of its hole was found by a search that began in PBEsol, and a hydrogen-like model with a calculated band mass of 0.45 free-electron masses binds it by roughly 0.061 eV.", "At a charge of −1, it has 3 P at 2.33 Å and 1 As at 2.40 Å, where Si had 3 P at 2.26 Å and 1 As at 2.34 Å.", "These energies put the crystal 4 meV per atom above its competing phases of other formulas, which is within the functional's error, so it is taken as level with them, which narrows the chemical potentials' range or fixes them.", "With the Fermi level less than 0.44 eV below the conduction-band bottom its energy is below zero, so it would form until it had pushed the Fermi level back."]}, "run_times": {"this_property": ["Our DFT code, r²SCAN single point (8 atoms, 75 k-points): 9 s on 4 vCPUs (AMD EPYC).", "Our DFT code, HSE06 single point with band energies (8 atoms, 128 k-points, bands at 1 k-point): 62 s on 16 vCPUs (AMD EPYC).", "Our DFT code, r²SCAN single point with band energies (8 atoms, 128 k-points, bands at 4 k-points): 11 s on 4 vCPUs (AMD EPYC).", "Our DFT code, r²SCAN DFPT Γ-point phonons, permittivity and Born charges with their ground state (8 atoms, 144 k-points, 9×9×9 k-mesh for the density and further k-points of its own for the field's response): 47 s on 16 vCPUs (AMD EPYC).", "pydefect, finite-size charge corrections, 7 runs: 2 to 3 s each on 4 vCPUs (AMD EPYC), summing to 18 s.", "Its runs, timed or not, include those on the perfect crystal, and any on an element, but not those behind its hull of competing phases."]}}